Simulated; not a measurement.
{"formula": "C8H8INO4S", "space_group": "P-1", "property": "electric field gradients and quadrupole couplings", "method": {"name": "r²SCAN+rVV10", "program": "dft", "known_error": "In our tests on 74 crystals, 83 quadrupole couplings of various elements lay typically 10% from the measured ones, and within 25% four times in five, though small ones can be far off."}, "notes": ["The gradients are for atoms at rest. Vzz is the tensor's principal value of largest size. A coupling is the size of eQVzz/h, for the isotope's tabulated quadrupole moment Q (Stone, IAEA, INDC(NDS)-0833, 2021). A site's number counts its element's sites in the structure's order.", "Spin–orbit coupling is left out, which can move the gradients at and beside I. In our tests it moved some heavy elements' by next to nothing, and Bi's in Bi₂Se₃ by over half.", "Our tests had no ²H, and no ¹⁴N in a molecule. Where water or a CH₃, NH₃ or NH₄ group turns, a measured coupling is an average, and can be far smaller.", "The remaining notes are on the crystal's structure and ground state.", "In a crystal of molecules, the gap in r²SCAN+rVV10 was typically 35 to 45% narrower than by G₀W₀ in our tests."], "caution": "Some of these results are doubtful; see the notes after them.", "values": {"sites": {"C1": {"Vzz_1e21_V_per_m2": 3.49, "asymmetry": 0.06}, "C2": {"Vzz_1e21_V_per_m2": -1.71, "asymmetry": 0.08}, "C3": {"Vzz_1e21_V_per_m2": -2.75, "asymmetry": 0.28}, "C4": {"Vzz_1e21_V_per_m2": 4.23, "asymmetry": 0.8}, "C5": {"Vzz_1e21_V_per_m2": 2.74, "asymmetry": 0.31}, "C6": {"Vzz_1e21_V_per_m2": 3.16, "asymmetry": 0.05}, "C7": {"Vzz_1e21_V_per_m2": 3.21, "asymmetry": 0.36}, "C8": {"Vzz_1e21_V_per_m2": 3.06, "asymmetry": 0.53}, "H1": {"Vzz_1e21_V_per_m2": 2.83, "asymmetry": 0.04, "isotope": "2H", "quadrupole_coupling_size_MHz": 0.196, "highest_NQR_line_MHz": 0.149}, "H2": {"Vzz_1e21_V_per_m2": 2.37, "asymmetry": 0.16, "isotope": "2H", "quadrupole_coupling_size_MHz": 0.163, "highest_NQR_line_MHz": 0.129}, "H3": {"Vzz_1e21_V_per_m2": 3.37, "asymmetry": 0.19, "isotope": "2H", "quadrupole_coupling_size_MHz": 0.233, "highest_NQR_line_MHz": 0.185}, "H4": {"Vzz_1e21_V_per_m2": 2.92, "asymmetry": 0.04, "isotope": "2H", "quadrupole_coupling_size_MHz": 0.202, "highest_NQR_line_MHz": 0.154}, "H5": {"Vzz_1e21_V_per_m2": 2.87, "asymmetry": 0.07, "isotope": "2H", "quadrupole_coupling_size_MHz": 0.199, "highest_NQR_line_MHz": 0.153}, "H6": {"Vzz_1e21_V_per_m2": 2.67, "asymmetry": 0.09, "isotope": "2H", "quadrupole_coupling_size_MHz": 0.184, "highest_NQR_line_MHz": 0.142}, "H7": {"Vzz_1e21_V_per_m2": 2.86, "asymmetry": 0.04, "isotope": "2H", "quadrupole_coupling_size_MHz": 0.198, "highest_NQR_line_MHz": 0.15}, "H8": {"Vzz_1e21_V_per_m2": 2.66, "asymmetry": 0.07, "isotope": "2H", "quadrupole_coupling_size_MHz": 0.184, "highest_NQR_line_MHz": 0.141}, "O1": {"Vzz_1e21_V_per_m2": -12.5, "asymmetry": 0.39, "isotope": "17O", "quadrupole_coupling_size_MHz": 7.74, "highest_NQR_line_MHz": 2.26}, "O2": {"Vzz_1e21_V_per_m2": 11.9, "asymmetry": 0.09, "isotope": "17O", "quadrupole_coupling_size_MHz": 7.37, "highest_NQR_line_MHz": 2.21}, "O3": {"Vzz_1e21_V_per_m2": 12.6, "asymmetry": 0.16, "isotope": "17O", "quadrupole_coupling_size_MHz": 7.77, "highest_NQR_line_MHz": 2.32}, "O4": {"Vzz_1e21_V_per_m2": 11.4, "asymmetry": 0.17, "isotope": "17O", "quadrupole_coupling_size_MHz": 7.07, "highest_NQR_line_MHz": 2.11}, "N": {"Vzz_1e21_V_per_m2": -11.4, "asymmetry": 0.32, "isotope": "14N", "quadrupole_coupling_size_MHz": 5.63, "highest_NQR_line_MHz": 4.68}, "S": {"Vzz_1e21_V_per_m2": 3.7, "asymmetry": 0.18, "isotope": "33S", "quadrupole_coupling_size_MHz": 6.21, "highest_NQR_line_MHz": 3.12}, "I": {"Vzz_1e21_V_per_m2": 114, "asymmetry": 0.1, "Vzz_axis": "towards a neighbouring C", "isotope": "127I", "quadrupole_coupling_size_MHz": 1893, "highest_NQR_line_MHz": 567}}}, "structure": {"cell": {"a": 5.474, "b": 7.95, "c": 11.859, "alpha": 82.61, "beta": 84.59, "gamma": 89.27}, "sites": [["C", "2i", 0.0028, 0.1203, 0.1439], ["C", "2i", 0.0473, 0.2155, 0.7556], ["C", "2i", 0.1402, 0.8297, 0.1578], ["C", "2i", 0.1421, 0.204, 0.4217], ["C", "2i", 0.1656, 0.9978, 0.1088], ["C", "2i", 0.1882, 0.9248, 0.7724], ["C", "2i", 0.2122, 0.0917, 0.722], ["C", "2i", 0.2688, 0.3571, 0.3537], ["H", "2i", 0.024, 0.2509, 0.105], ["H", "2i", 0.1867, 0.9634, 0.4595], ["H", "2i", 0.1825, 0.5698, 0.4391], ["H", "2i", 0.3162, 0.8299, 0.7455], ["H", "2i", 0.3108, 0.0335, 0.0419], ["H", "2i", 0.2835, 0.3368, 0.2638], ["H", "2i", 0.3596, 0.1283, 0.6564], ["H", "2i", 0.4552, 0.3622, 0.3783], ["O", "2i", 0.0617, 0.792, 0.5253], ["O", "2i", 0.1304, 0.5376, 0.7714], ["O", "2i", 0.2746, 0.0664, 0.4162], ["O", "2i", 0.2962, 0.4125, 0.5987], ["N", "2i", 0.1537, 0.518, 0.3674], ["S", "2i", 0.1, 0.4259, 0.6875], ["I", "2i", 0.3932, 0.6571, 0.0934]], "relaxed_in": "r²SCAN+rVV10", "starting_structure": "a measured one from the Crystallography Open Database"}, "ground_state": {"method": "r²SCAN+rVV10", "program": "dft", "energy_above_hull_meV_per_atom": 259, "magnetic_order": "none"}, "notes_on_the_results": {"notes": ["By Löwdin's projections, I's p orbital along the axis of Vzz holds 1.09 electrons, and the two across it 1.93 each on average. These counts move charge from anions to cations, so they compare only between sites with like neighbours, and to about 0.03 electron. In our tests such counts followed large changes of a gradient, but not always those of about 10%.", "Where the asymmetry is near 1, Vzz's sign and axis say little.", "The remaining notes are on the crystal's structure and ground state.", "Its volume ends 6% smaller than in the measured structure from which it began. The calculation leaves out thermal and zero-point expansion."]}, "run_times": {"this_property": ["r²SCAN+rVV10 single point with electric field gradients (46 atoms, 84 k-points): 16 s on 16 vCPUs (AMD EPYC).", "r²SCAN+rVV10 single point (46 atoms, 84 k-points): 24 s on 16 vCPUs (AMD EPYC).", "Together these used 11 vCPU-minutes."]}}